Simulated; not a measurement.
{"formula": "Ta2Fe5AlB2", "space_group": "P4/mbm", "property": "magnetic ground state among collinear orders", "method": {"name": "r²SCAN", "program": "dft", "known_error": "On metals of V to Ni other than oxides and halides in our tests, it told rightly whether a magnet has a net moment or is an antiferromagnet in 82 of 96, made strong magnets' net moments 14% too large on average, and gave moments to 13 of 22 that have no magnetic order. Its competing phases and elements may have used any of our builds. Put on one zero, their energies agreed within 0.13 meV per atom in nine of ten, but about one magnetic run in fifty ended in another state."}, "notes": ["The moments are spins alone, and a site's is that within a sphere whose radius is about 0.4 of its atom's shortest bond.", "A label such as Fe2 counts that element's sites, in the structure's order.", "The values with spin–orbit coupling rest on a further run, with no atom moved and the spins started along c. All the others leave it out.", "r²SCAN puts the magnetic metals Cr, Fe and Co too low in energy beside many of their compounds, so one that has been made can seem unstable, most of all where that element is among its competing phases."], "caution": "Some of these results are doubtful; see the notes after them.", "values": {"magnetic_order": "ferromagnetic", "kind_of_order_is_decided_in_this_method": false, "net_moment_μB_per_formula_unit": 0.2, "magnetisation_T": 0.022, "site_moments_μB": {"Fe2": 0.07}, "spin_polarisation_at_fermi_level_percent": -17, "with_spin_orbit": {"net_spin_moment_μB_per_formula_unit": 0.06}, "without_it_on_the_same_k_points": {"net_spin_moment_μB_per_formula_unit": 0.06}}, "structure": {"cell": {"a": 8.608, "c": 2.899}, "sites": [["Ta", "4g", 0.1775, 0.6775, 0], ["Fe", "2c", 0, 0.5, 0.5], ["Fe", "8j", 0.0681, 0.2201, 0.5], ["Al", "2a", 0, 0, 0], ["B", "4g", 0.3785, 0.8785, 0]], "relaxed_in": "r²SCAN", "starting_structure": "a calculated one from the Alexandria database"}, "ground_state": {"method": "r²SCAN", "program": "dft", "energy_above_hull_meV_per_atom": 138}, "notes_on_the_results": {"notes": ["The polarisation is averaged over about 0.1 eV, and is negative since it favours the minority spin.", "The magnetic order is undecided, since the lowest states are too close to rank with confidence. The values are for one of them. DFT often gives a metal weak moments that the real one lacks, so this one's may not be real.", "This is the lowest state found from 15 collinear starts. With the two compared states relaxed and with the full k-points, the best other state, which has no moments, lies 0.2 meV per magnetic atom higher. The atoms that count as magnetic here are 4/5 of the Fe."]}}